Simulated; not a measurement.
{"formula": "Rb3BO3", "space_group": "P2_1/c", "property": "relaxed structure and formation energy", "method": {"name": "r²SCAN", "program": "dft", "known_error": "On oxides and halides in our tests, it missed measured formation enthalpies by 0.07 eV per atom and volumes by 1% on average. Its competing phases and elements may have used any of our builds. Put on one zero, their energies agreed within 0.13 meV per atom in nine of ten, but about one magnetic run in fifty ended in another state."}, "notes": ["A learned potential took the relaxation's first steps, and DFT finished it. No distortion of lower symmetry was looked for, except any that an order of spins or orbitals brings, so the crystal may be unstable against one.", "The hull is built from a list of measured and predicted phases of these elements, in the same method. Most of those were relaxed by a learned potential and then loosely by DFT, which in a few left the potential's cell as it was.", "A label such as Rb1 counts that element's sites, in the structure's order.", "The formation energy is relative to bcc Rb, α-rhombohedral B and O₂ molecules.", "Our list of phases has no other structure of this formula, so none was compared.", "The gap in r²SCAN is typically 20 to 30% too narrow, by our tests."], "structure": {"cell": {"a": 6.726, "b": 9.437, "c": 10.744, "beta": 127.91}, "sites": [["Rb", "4e", 0.1517, 0.2202, 0.3013], ["Rb", "4e", 0.2708, 0.6046, 0.065], ["Rb", "4e", 0.2909, 0.0027, 0.0456], ["B", "4e", 0.4118, 0.681, 0.8379], ["O", "4e", 0.2478, 0.5656, 0.7788], ["O", "4e", 0.3687, 0.7038, 0.3993], ["O", "4e", 0.3807, 0.1819, 0.6624]], "relaxed_in": "r²SCAN", "before_relaxation": {"source": "a guess, made by putting other elements into another crystal's structure, and relaxing or resizing it with learned potentials", "space_group": "P2_1/c", "cell": {"a": 6.734, "b": 9.384, "c": 10.841, "beta": 127.53}, "sites": [["Rb", "4e", 0.1477, 0.2232, 0.2994], ["Rb", "4e", 0.2743, 0.6007, 0.0645], ["Rb", "4e", 0.2984, 0.0022, 0.0547], ["B", "4e", 0.4148, 0.6848, 0.8425], ["O", "4e", 0.2569, 0.5666, 0.7868], ["O", "4e", 0.3686, 0.7009, 0.4033], ["O", "4e", 0.3807, 0.1889, 0.6603]]}}, "values": {"formation_energy_eV_per_atom": -2.045, "energy_above_hull_meV_per_atom": 0, "cohesive_energy_eV_per_atom": 4.47, "band_gap_eV": 3.21, "gap_is_direct": true, "least_direct_gap_eV": 3.21, "density_g_per_cm3": 3.89, "volume_Å3_per_atom": 19.22, "magnetic_order": "none", "dimensions_of_bonding": 3, "is_polar": false, "nearest_neighbours_Å": {"B–O": 1.39, "Rb–O": 2.74}, "neighbours": {"Rb1 and Rb3": "6 O at 2.74 to 3.19 Å", "Rb2": "7 O at 2.83 to 3.54 Å and 4 Rb at 3.39 to 3.59 Å [1 more O at 3.93 Å]", "B": "3 O (2 at 1.39 and 1 at 1.40 Å)", "O1": "1 B at 1.39 Å and 6 Rb at 2.77 to 3.18 Å", "O2": "1 B at 1.39 Å and 6 Rb (5 at 2.74 to 2.92 and 1 at 3.36 Å)", "O3": "1 B at 1.40 Å and 7 Rb at 2.83 to 3.54 Å"}, "shortest_distances_of_other_pairs_Å": {"Rb–B": 3.13}, "lowest_mixture_of_other_formulas": [{"formula": "Rb4B2O5", "space_group": "C2/c", "share_of_atoms": 0.786, "formation_energy_eV_per_atom": -2.189, "structure_is_by_analogy": true}, {"formula": "Rb2O", "space_group": "Fm-3m", "share_of_atoms": 0.214, "formation_energy_eV_per_atom": -1.059, "structure_is_from": "the Materials Project"}], "energy_above_that_mixture_meV_per_atom": -98}, "notes_on_the_results": {"notes": ["The relaxed crystal is itself among the listed phases, one built by analogy with a form of Na₃BO₃.", "No moments survive from a start with parallel spins.", "The band gap is direct, at Γ. The valence bands are as high at the zone-boundary point k = (0.5, 0, 0), to within 0.01 eV. Here k is in the reciprocal axes of the conventional cell."]}, "run_times": {"relaxation_and_ground_state": ["The learned potential PET-MAD, first guess at the structure, which DFT may not use (28 atoms): 16 s on 4 vCPUs (AMD EPYC).", "r²SCAN single point, 2 runs (28 atoms): 8 s (72 k-points) and 14 s (24 k-points, spin-polarised) on 16 vCPUs.", "r²SCAN relaxation (28 atoms, 24 k-points, 6 steps): 12 s on 16 vCPUs (Intel Xeon).", "r²SCAN single point with band energies, 2 runs (28 atoms, 24 k-points): 16 s (bands at 11 k-points) and 22 s (bands at 65 k-points) on 16 vCPUs.", "Together these used 20 vCPU-minutes."]}}